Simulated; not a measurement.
{"guest": "Ti", "face": "NiSi(111)", "about": "Ti in place of Si, from the face inwards. That bears on whether it gathers at the face of a growing film of NiSi, or is buried in it. The face was cut from the crystal with a = 5.16, b = 3.36, c = 5.60 Å, with Ni and Si outermost.", "method": "Plane-wave PAW DFT in VASP 6.6.1, with its usual datasets at 450 eV. rev-vdW-DF2 made the structures, from the proposals of the learned potential PET-MAD. RPBE, BEEF-vdW and r²SCAN+rVV10 are single points on those, with all lengths scaled to each one's own lattice. The face is an ideal one, in a small cell with no other defect, and energies are electronic unless they say otherwise. The slab is Ni36Si40, 10.7 Å thick with its lowest 26 atoms held, in a cell of 0.77 nm² by 24.3 Å. Its k-mesh is 2×3 shifted for structures and 4×5 shifted for energies, which are extrapolated from a Gaussian smearing of 0.2 eV, and have a dipole correction. The slab's runs have no spin, and each state was tested for a magnet from one start in rev-vdW-DF2. As the clean slab relaxed, an atom moved by 0.33 Å from the ideal cut. Against rev-vdW-DF2's, lengths are +1.0% in RPBE, +0.5% in BEEF-vdW, -0.8% in r²SCAN+rVV10. The guest is counted from solid Ti, and the atom that it replaces from solid Si, which needn't be in equilibrium with this compound.", "search": "One Si atom was replaced in each of 4 of its planes. At each site, PET-MAD relaxed 32 starts up to 1.5 Å off the site, and DFT the lowest one or two that stayed within 2.4 Å of it and left the other atoms on theirs. Any structure in which whole planes of the film had slid was set aside, even if lower, since these values are for the unfaulted film. The guest may be lower between the atoms, on top of the face, or where a neighbour has filled the site, none of which is sought here, and nor is any barrier.", "known_errors": ["Our check against measurements, mostly quoted ones, had only lone atoms in pure metals, with no halogen and only two on a lattice site. It added the interstitials' zero-point energies. For the deepest H's energy against the enthalpy of solution in the bulk, in 14 cases (H), rev-vdW-DF2 was off by a mean 0.11 eV (24% of their mean size), and by 21% in the changes between them, which met our mark. The first figure is 42% in RPBE, 52% in BEEF-vdW and 23% in r²SCAN+rVV10. For the face's state against the deepest, beside the enthalpy of segregation, in 15 cases (C, S, Si and H), rev-vdW-DF2 was off by a mean 0.29 eV (23% of their mean size), and by 56% in the changes between them, which missed our mark. The first figure is 25% in RPBE, 25% in BEEF-vdW and 30% in r²SCAN+rVV10. Those on a lattice site were off by 0.70 eV (50%) and 0.75 eV (79%), against measurements that we had marked beforehand as weak.", "In random samples, the differences between a case's states and tops moved by a mean 0.01 eV (1% of their mean size) and at most 0.10 eV, in 174 cases, with two more k-points each way in rev-vdW-DF2. Lone atoms' formation energies then moved by a mean 0.01 eV (1% of their mean size) and at most 0.14 eV, in 171 cases. The Bader charges' grid wasn't tested.", "Our DFT code, a second code with its own datasets, differed on the energies between states and tops by a mean 0.02 eV (1% of their mean size) and at most 0.14 eV, in 122 cases, and in r²SCAN+rVV10 by a mean 0.02 eV (1% of their mean size) and at most 0.15 eV, in 122 cases. It didn't repeat the formation energies.", "On lattice sites, a larger slab moved those differences in rev-vdW-DF2 by a mean 0.11 eV (13% of their mean size) and at most 0.53 eV, in 18 cases, and the formation energies by a mean 0.09 eV (5% of their mean size) and at most 0.59 eV, in 20 cases.", "Between the atoms, a larger slab moved those differences in rev-vdW-DF2 by a mean 0.08 eV (4% of their mean size) and at most 0.37 eV, in 9 cases, and the formation energies by a mean 0.05 eV (4% of their mean size) and at most 0.20 eV, in 9 cases.", "With three times the starts, on the same potential, 1 of 119 states and 1 of 15 tops were new or over 0.05 eV lower."], "sites": [{"site_under_the_outermost_atoms_Å": 0.0, "the_guest_lies": "in the site", "formation_energy_eV": {"rev-vdW-DF2": 0.23, "RPBE": 0.15, "BEEF-vdW": 0.12, "r²SCAN+rVV10": 0.11, "range": "0.12 eV, 79% of their mean size", "signs": "agree"}, "energy_over_that_at_4.9_Å_eV": {"rev-vdW-DF2": -0.31, "RPBE": -0.35, "BEEF-vdW": -0.35, "r²SCAN+rVV10": -0.4, "range": "0.09 eV, 26% of their mean size", "signs": "agree"}, "in_rev-vdW-DF2": {"move_off_the_site_Å": 0.37, "height_over_the_clean_face's_outermost_atoms_Å": 0.02, "nearest_neighbours_Å": {"Ni": [2.35, 2.49, 2.55, 2.64], "Si": [2.63, 2.75]}, "bader_charge_e": 1.21, "largest_move_of_a_film_atom_Å": 0.48, "it_and_its_neighbours_Å": "Ti 0.00 0.00 0.02; Ni -0.14 1.33 -1.91; Ni -2.46 -0.24 -0.25; Ni 2.06 -0.03 -1.48; Si -1.24 -2.27 -0.45; Ni 1.06 -2.34 -0.56; Si -1.90 1.97 -0.28"}}, {"site_under_the_outermost_atoms_Å": 0.3, "the_guest_lies": "beside or over the vacancy, rather than in it", "formation_energy_eV": {"rev-vdW-DF2": 0.08, "RPBE": 0.01, "BEEF-vdW": -0.03, "r²SCAN+rVV10": -0.05, "range": "0.13 eV, of values near zero", "signs": "differ"}, "energy_over_that_at_4.9_Å_eV": {"rev-vdW-DF2": -0.46, "RPBE": -0.49, "BEEF-vdW": -0.5, "r²SCAN+rVV10": -0.57, "range": "0.11 eV, 22% of their mean size", "signs": "agree"}, "in_rev-vdW-DF2": {"move_off_the_site_Å": 0.82, "height_over_the_clean_face's_outermost_atoms_Å": -0.16, "nearest_neighbours_Å": {"Ni": [2.35, 2.48, 2.75], "Si": [2.68, 2.71]}, "bader_charge_e": 1.24, "largest_move_of_a_film_atom_Å": 0.25, "it_and_its_neighbours_Å": "Ti 0.00 0.00 -0.16; Ni -1.17 -1.09 -1.88; Ni 2.00 1.46 -0.25; Si -2.68 -0.01 -0.25; Si -0.59 -2.64 0.04; Ni -0.12 1.26 -2.60"}}, {"site_under_the_outermost_atoms_Å": 2.5, "the_guest_lies": "in the site", "formation_energy_eV": {"rev-vdW-DF2": 0.34, "RPBE": 0.23, "BEEF-vdW": 0.22, "r²SCAN+rVV10": 0.27, "range": "0.12 eV, 45% of their mean size", "signs": "agree"}, "energy_over_that_at_4.9_Å_eV": {"rev-vdW-DF2": -0.2, "RPBE": -0.27, "BEEF-vdW": -0.25, "r²SCAN+rVV10": -0.25, "range": "0.07 eV, 29% of their mean size", "signs": "agree"}, "in_rev-vdW-DF2": {"move_off_the_site_Å": 0.46, "height_over_the_clean_face's_outermost_atoms_Å": -2.06, "nearest_neighbours_Å": {"Ni": [2.32, 2.41, 2.52, 2.6, 2.62, 2.62], "Si": [2.78, 2.8]}, "bader_charge_e": 1.31, "largest_move_of_a_film_atom_Å": 0.57, "it_and_its_neighbours_Å": "Ti 0.00 0.00 -2.06; Ni -0.17 -0.03 0.25; Ni -2.31 0.01 -2.76; Ni 1.93 1.59 -1.71; Ni 1.84 0.06 -3.90; Ni -0.45 1.36 -4.25; Ni 0.92 -2.30 -2.92; Si -1.34 -2.15 -3.20; Si 0.89 -2.15 -0.50"}}, {"site_under_the_outermost_atoms_Å": 4.9, "the_guest_lies": "in the site", "formation_energy_eV": {"rev-vdW-DF2": 0.54, "RPBE": 0.5, "BEEF-vdW": 0.47, "r²SCAN+rVV10": 0.51, "range": "0.07 eV, 14% of their mean size", "signs": "agree"}, "in_rev-vdW-DF2": {"move_off_the_site_Å": 0.32, "height_over_the_clean_face's_outermost_atoms_Å": -4.71, "nearest_neighbours_Å": {"Ni": [2.37, 2.39, 2.47, 2.49, 2.51, 2.61], "Si": [2.75, 2.77]}, "bader_charge_e": 1.3, "largest_move_of_a_film_atom_Å": 0.34, "it_and_its_neighbours_Å": "Ti 0.00 0.00 -4.71; Ni -2.31 -0.06 -5.24; Ni 0.16 0.08 -2.33; Ni 1.89 1.49 -4.14; Ni -0.44 1.32 -6.77; Ni 1.84 -0.01 -6.41; Ni 0.93 -2.32 -5.46; Si 0.90 -2.07 -3.13; Si -1.36 -2.19 -5.73"}}], "run_times": ["rev-vdW-DF2 single points on a crystal at several volumes in VASP, 3 runs (2 to 8 atoms): 395 to 1,259 s each on 16 vCPUs (AMD EPYC).", "RPBE single points on a crystal at several volumes in VASP, 3 runs (2 to 8 atoms): 23 to 200 s each on 16 vCPUs (AMD EPYC).", "BEEF-vdW single points on a crystal at several volumes in VASP, 3 runs (2 to 8 atoms): 395 to 592 s each on 16 vCPUs (AMD EPYC).", "r²SCAN+rVV10 single points on a crystal at several volumes in VASP, 3 runs (2 to 8 atoms): 160 to 719 s each on 16 vCPUs (AMD EPYC).", "a search with the learned potential PET-MAD, 5 runs (76 atoms): 40 to 146 s each on 16 vCPUs (AMD EPYC, Intel Xeon).", "rev-vdW-DF2 relaxation of a slab in VASP, with the learned potential PET-MAD choosing the steps, 7 runs (76 atoms): 705 to 1,010 s each on 16 vCPUs (AMD EPYC, Intel Xeon).", "rev-vdW-DF2 single point on a slab in VASP, with Bader's charges by critic2, 5 runs (76 atoms): 663 to 945 s each on 16 vCPUs (AMD EPYC, Intel Xeon).", "RPBE, BEEF-vdW and r²SCAN+rVV10 single points on a slab in VASP, 5 runs (76 atoms): 3,169 to 6,396 s each on 16 vCPUs (AMD EPYC, Intel Xeon).", "rev-vdW-DF2 test for spin in VASP, 5 runs (76 atoms): 2,049 to 5,003 s each on 16 vCPUs (AMD EPYC, Intel Xeon)."]}